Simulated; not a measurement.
{"formula": "LaTa2O5N", "space_group": "P2_1", "property": "spin–orbit splittings at the band edges", "method": {"name": "r²SCAN with spin–orbit coupling", "program": "dft", "known_error": "In our tests on 11 semiconductors with no atom heavier than tellurium, r²SCAN's split-off energies were typically 5% under the measured ones (in Carrier and Wei, arXiv:cond-mat/0403409), while its gaps are usually too narrow, and its spin splittings have had only one test against measurement (Sakano et al., arXiv:1205.3005)."}, "notes": ["The bands, and so the gap, were made self-consistent with spin–orbit coupling, with no atom moved.", "Coordinates of k are in the reciprocal axes of the conventional cell.", "The remaining notes are on the crystal's structure and ground state.", "The gap in r²SCAN is typically 20 to 30% too narrow, by our tests."], "structure": {"cell": {"a": 5.508, "b": 11.182, "c": 7.665, "beta": 90.1}, "sites": [["La", "2a", 0.2038, 0, -0.0008], ["La", "2a", 0.2912, 0.9258, 0.5009], ["Ta", "2a", 0.2072, 0.3189, 0.2525], ["Ta", "2a", 0.2222, 0.3249, 0.747], ["Ta", "2a", 0.2864, 0.6178, 0.7436], ["Ta", "2a", 0.2912, 0.61, 0.253], ["O", "2a", 0.0248, 0.496, 0.2853], ["O", "2a", 0.0307, 0.4921, 0.7165], ["O", "2a", 0.1059, 0.3474, 0.9994], ["O", "2a", 0.1199, 0.7556, 0.2987], ["O", "2a", 0.2089, 0.6099, 0.0012], ["O", "2a", 0.3789, 0.1739, 0.1916], ["O", "2a", 0.3818, 0.1762, 0.809], ["O", "2a", 0.3998, 0.5907, 0.4989], ["O", "2a", 0.4749, 0.4468, 0.2139], ["O", "2a", 0.4885, 0.4375, 0.788], ["N", "2a", 0.1245, 0.7603, 0.6997], ["N", "2a", 0.2979, 0.3216, 0.5008]], "relaxed_in": "r²SCAN", "starting_structure": "a calculated one from the Materials Project"}, "values": {"r²SCAN_gap_without_the_coupling_eV": 2.85, "r²SCAN_gap_with_the_coupling_eV": 2.82, "valence_top_at": "zone-boundary point k = (0, 0, 0.5)", "conduction_bottom_at": "Γ", "valence_spin_splitting_meV": 0, "valence_spin_splitting_coefficient_α_eV_Å": "under 0.05", "conduction_spin_splitting_meV": 0, "conduction_spin_splitting_coefficient_α_eV_Å": 0.07}, "ground_state": {"method": "r²SCAN", "program": "dft", "energy_above_hull_meV_per_atom": 26, "magnetic_order": "none"}, "notes_on_the_results": {"notes": ["Without the coupling, neither edge is a threefold level that lies clear of the other bands, so no split-off energy is given.", "Spins at the valence edge: the band's two branches lie within 1 meV of each other. Near the zone-boundary point k = (0, 0, 0.5) they have no splitting that is linear in k, or one with a coefficient under 0.05 eV Å. The fit gives about 0.029, which is too small to be resolved here.", "Spins at the conduction edge: the band's two branches lie within 1 meV of each other. Near Γ they part by 2αk, with a linear coefficient α of 0.07 eV Å roughly along [0 0 1], under 0.05 along [0 1 0], and next to nothing at right angles to both. The spins mix Rashba's pattern with a radial one. Their component along any one axis makes up at most 76% of their squared length, with each direction of k weighted by its splitting squared. Rashba's pattern makes up 21% of the spins' squared length, with the same weights."]}, "run_times": {"this_property": ["r²SCAN+SOC single point with band energies (36 atoms, 24 k-points, with a search for the band edges over many further k-points): 2.7 min on 16 vCPUs (AMD EPYC)."]}}